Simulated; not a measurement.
{"property": "binding of a point defect to a dislocation", "host": "CdTe", "host_structure": "zinc-blende", "dislocation": "Frank partial of interstitial type", "burgers_vector": "1/3⟨111⟩, 3.79 Å long", "line": "⟨110⟩", "fault_plane": "{111}", "core": "Cd core", "form": "a bonding that the learned potential proposed", "defect": "N in place of Te", "series": ["Substitutes for Te, and its vacancy, at the Frank partial of interstitial type (Cd core) in CdTe, by defect", "N in place of Te at the dislocations of CdTe, by dislocation"], "definition": "The defect's energy in the perfect crystal less that at its best place found at the core, each over the same cell without it, so that a positive value means attraction. The defect is defined by the atoms added and removed, and may take any shape. The main value has the Fermi level 65% of the way up each method's own gap, which is about as near to the middle as the clean cores stay neutral in HSE06, and on each side the charge that HSE06 makes stable there, among those found. The cores' own bands keep their filling.", "cell": "A periodic cell of 624 atoms, 18.5 Å long along the line, has two straight dislocations of opposite sign, joined by a ribbon of extrinsic stacking fault. Each lies 24 Å from the nearest other, and the cell was strained to cancel its mean stress, except along the line. The two cores are chemically unlike, and can carry opposite charges, which shifts each one's electrostatic potential. One dislocation takes the defect.", "method": "Plane-wave PAW DFT in our DFT code, at 0 K, with no vibrations or spin–orbit coupling. Every run has a cutoff of 330 eV (the middle of its fade, and below the program's default for many elements), with our DFT code's larger frozen core for Cd and Te, and Gaussian smearing of 0.01 eV. r²SCAN relaxed the structures, at its own lattice. The values in HSE06 and a dielectric-dependent r²SCAN hybrid (13.3% exact exchange, which is 1/ε∞ in r²SCAN) are single points on those. Each supercell's energy follows our DFT code's search for lower electronic states, magnetic ones included. The reference is a perfect supercell of 576 atoms with the same length along the line. Forces are under 0.02 eV/Å, at the k-point (¼, ¼, ¼). Charged cells have Kumagai and Oba's correction, with r²SCAN's static permittivity (a mean of 10.7), and the two cells are aligned by the potential at the atoms farthest from the cores. A charge counts only where our own test finds its carriers bound to the defect, and not spread through the cell or along a core. A carrier that only a hybrid's own relaxation would trap is missed.", "search": "At the core the learned potential PET-MAD made 62 relaxations, from unlike sites and from random leaps. At each charge of the main search another learned potential relaxed 42 starts. DFT relaxed 34 structures: the lowest of those and some sites picked for their strain or bonding, and at other charges its own lowest and some with a bond opened. The perfect crystal was searched likewise, with 7 in DFT.", "known_errors": "This kind of calculation missed its small check against measurements. In Si, r²SCAN binds neutral O 44% and neutral B 90% more strongly than measured, and neutral Au 53% more weakly, though measurements average over sites. A weaker check of sites, mostly against images of nitride alloys, passed with 9 of 10: in eight cases in GaN, AlN and diamond (four from one experiment) r²SCAN puts the solute on the observed side of the core, as its size alone would, and in GaN it picks the dislocation that gathers more Al, but not the one that gathers more Mg. Binding energies in other hosts, and the charge levels, are unchecked. In 15 repeats, a cell with 1.8 times the atoms changed r²SCAN's binding by 0.025 eV (3%) on average, and by up to 0.08 eV (20%) for a charged dopant in GaAs. In 5, a longer line changed it by 0.016 eV (1%) on average. In 29 random cases, two searches from different seeds, one twice as wide and neither with exchanges of atoms, gave main values within 0.05 eV in 25. For a vacancy and an interstitial in SiC they differed by 0.6 and 0.7 eV (19 and 66%). In 6 cases the energy at some charge differed by over 0.1 eV, so the other charges and the levels are less sure. On 67 bindings in 14 semiconductors, r²SCAN in VASP differed by 0.024 eV (2%) on average, and at most by 0.18 eV (43%), for Cu in InP. That leaves out five in which VASP ended in another spin state, and those in which it gave no value. In 58 tests of r²SCAN, PBEsol and RPBE on small cells, these settings gave forces within 0.5% of those at 600 eV with the default cores.", "doubts": ["A charged defect's binding here includes the electrostatic potential of a charged line, which depends on the distance to the other core, and in a real crystal on its screening.", "Some of these results are doubtful; see the notes after them."], "charge": {"at_the_core": 1, "in_the_perfect_crystal": -1}, "binding_energy_eV": {"r²SCAN": 0.81, "HSE06": 1.01, "dielectric-dependent r²SCAN hybrid": 0.77}, "agreement": "All find attraction. They span 0.24 eV, or 28% of their mean size.", "by_charge": {"+3": {"r²SCAN at the core": "4 Cd at 2.08–2.18 Å, 0.0 μB, but not stable while the clean core is neutral, so the core itself may hold these carriers", "r²SCAN in the perfect crystal": "not calculated"}, "+2": {"r²SCAN at the core": "4 Cd at 2.07–2.20 Å, 1.0 μB, but not stable while the clean core is neutral, so the core itself may hold these carriers", "r²SCAN in the perfect crystal": "not calculated"}, "+1": {"r²SCAN at the core": "4 Cd at 2.07–2.21 Å, 0.0 μB", "r²SCAN in the perfect crystal": "leaves holes in a band"}, "0": {"r²SCAN at the core": "4 Cd at 2.14–2.17 Å, 1.0 μB", "r²SCAN in the perfect crystal": "3 Cd at 2.19 Å, 1.0 μB, and metastable, as freeing carriers to a band gains 0.36 eV"}, "−1": {"r²SCAN at the core": "4 Cd at 2.14–2.17 Å, 0.0 μB", "r²SCAN in the perfect crystal": "4 Cd at 2.19 Å, 0.0 μB", "binding_eV": {"r²SCAN": 0.43, "HSE06": 0.47}}}, "charge_levels": {"about": "Transitions between the charges that count, in eV above the perfect crystal's valence edge, so with no shallow, hydrogen-like ones. HSE06 has only the charges that r²SCAN makes stable, or nearly so, in or near its gap, at the core or in the crystal. The core's are given only within the window in which the clean core stays neutral, as judged by the clean array's bands and by opening or forming a bond to trap two carriers, with like trials of one.", "r²SCAN": {"crystal's_gap": 1.17, "in_the_perfect_crystal": "none found", "window": [0.67, 1.15], "at_the_core": {"+1/−1": 0.95}, "binding_eV_with_the_Fermi_level_at_the_window's_ends": [0.99, 0.43]}, "HSE06": {"crystal's_gap": 1.52, "in_the_perfect_crystal": "none found", "window": [0.93, 1.49], "at_the_core": {"+1/−1": 1.26}, "binding_eV_with_the_Fermi_level_at_the_window's_ends": [1.12, 0.47]}}, "by_place": {"about": "r²SCAN's binding at each unlike place that it relaxed, with the charge −1 there and in the perfect crystal.", "columns": ["x from the core's middle (Å)", "y", "the clean site's volume (% over the crystal's)", "nearest atoms", "binding (eV)"], "rows": [[3.8, 0.5, -9.7, "4 Cd at 2.14–2.17 Å", 0.43], [3.8, 0.5, -9.3, "4 Cd at 2.15–2.17 Å", 0.42], [12.8, -10.8, 0.1, "4 Cd at 2.19 Å", 0.0, "between the dislocations"], [2.7, -3.1, -0.3, "4 Cd at 2.09–2.19 Å", -0.09], [-2.0, -2.1, 2.9, "4 Cd at 2.15–2.22 Å", -0.1], [2.6, -3.0, -0.3, "4 Cd at 2.12–2.18 Å", -0.27], [-3.3, 2.5, 6.2, "4 Cd at 2.17–2.23 Å", -0.42]]}, "structures_in_r²SCAN": {"about": "Of the main states. Atoms are given in Å from the guest, with z along the line, and at the core y normal to {111}. The crystal's nearest neighbours are 2.84 Å apart. A Löwdin charge depends on its basis, and suits only a comparison of the two places.", "clean_core": {"period_ang": 4.64, "in_9.27_ang_of_line": {"rings_of_3_4_5_or_7_atoms": {"5": 2, "7": 4}, "atoms_without_their_four_usual_neighbours": {"Cd bonded to 1 Cd and 2 Te": 4}}, "shortest_and_longest_bonds_ang": {"Cd–Te": [2.79, 2.97], "Cd–Cd": [2.66, 2.66]}, "least_and_greatest_bond_angle_deg": [76, 154]}, "at_the_core": {"ang_from_the_core's_middle": 4.0, "side": "the extra half-plane's (compressed)", "clean_site's_Voronoi_volume_percent_over_the_crystal's": -0.3, "clean_site's_neighbours": {"Cd": 4}, "electron's_potential_energy_at_the_clean_site_over_the_far_atoms'_eV": 0.36, "nearest_atoms": "4 Cd at 2.07–2.21 Å", "ang_off_its_site": 0.3, "host_atoms_that_moved_over_0.3_bonds": 2, "Lowdin_charge_e": -1.54, "moment_added_to_the_cell_muB": 0.0, "charge_correction_eV": 0.06, "atoms": ["N 0.00 0.00 0.00", "Cd -1.84 0.72 -0.62", "Cd 0.85 0.67 1.88", "Cd -0.17 -2.18 0.16", "Cd 1.17 0.61 -1.78", "Te 0.86 3.43 -2.00", "Te -3.05 -2.68 0.32", "Te 0.94 -3.55 -2.11", "Te 3.59 -0.10 2.40", "Te 0.94 3.45 2.42", "Te 3.82 -0.16 -2.14", "Te -0.17 0.16 -4.37", "Te 0.92 -3.53 2.46", "Te -0.20 0.16 4.61", "Te -4.20 1.31 -1.87", "Cd 2.22 4.57 0.15", "Cd -4.40 -1.64 -1.98"]}, "in_the_perfect_crystal": {"nearest_atoms": "4 Cd at 2.19 Å", "ang_off_its_site": 0.0, "host_atoms_that_moved_over_0.3_bonds": 0, "Lowdin_charge_e": -1.52, "moment_added_to_the_cell_muB": 0.0, "charge_correction_eV": 0.05, "atoms": ["N 0.00 0.00 0.00", "Cd 0.00 -2.19 0.00", "Cd 2.06 0.73 0.00", "Cd -1.03 0.73 1.79", "Cd -1.03 0.73 -1.79", "Te 1.27 -3.66 -2.21", "Te -1.30 3.62 -2.26", "Te -3.85 0.02 -2.26", "Te 3.88 0.02 -2.21", "Te -1.30 3.62 2.26", "Te 1.27 -3.66 2.21", "Te -3.85 0.02 2.26", "Te 3.88 0.02 2.21", "Te 2.61 3.62 0.00", "Te -2.54 -3.67 0.00", "Te -0.04 0.03 -4.48", "Te -0.04 0.03 4.48"]}}, "notes_on_the_results": {"doubts": ["Atoms over two bonds from the defect moved by up to 2.2 Å, so the core has shifted or been rebuilt, and the value holds for one defect in each 19 Å of line."]}, "run_times": ["r²SCAN relaxation of the host alone in the dipole's cell, with a search for lower electronic states, in our DFT code (624 atoms): 90 s on one H100.", "a search of a defect's sites and shapes, with the learned potential PET-MAD, 2 runs (576 to 624 atoms): 136 to 245 s each on 16 vCPUs (AMD EPYC, Intel Xeon).", "r²SCAN relaxation of the defect in the dipole's cell, with a search for lower electronic states, in our DFT code, 34 runs (624 atoms): 88 to 360 s each on one H100.", "relaxations with a learned potential, and not DFT, 8 runs (576 to 624 atoms): 5 to 31 s each on one shared H100.", "r²SCAN relaxation of the host after the guest has left, in the dipole's cell, with a search for lower electronic states, in our DFT code, 9 runs (624 atoms): 116 to 202 s each on one H100.", "HSE06 single point of the defect in the dipole's cell, with a search for lower electronic states, in our DFT code, 3 runs (624 atoms): 205 to 216 s each on one H100.", "HSE06 single point of the host alone in the dipole's cell, with a search for lower electronic states, in our DFT code (624 atoms): 216 s on one H100.", "r²SCAN relaxation of carriers that the clean core traps, in the dipole's cell, with a search for lower electronic states, in our DFT code, 7 runs (624 atoms): 167 to 563 s each on one H100.", "HSE06 single point of carriers that the clean core traps, in the dipole's cell, with a search for lower electronic states, in our DFT code, 2 runs (624 atoms): 215 to 216 s each on one H100.", "dielectric-dependent r²SCAN hybrid single point of the defect in the dipole's cell, with a search for lower electronic states, in our DFT code (624 atoms): 312 s on one H100.", "dielectric-dependent r²SCAN hybrid single point of the host alone in the dipole's cell, with a search for lower electronic states, in our DFT code (624 atoms): 301 s on one H100.", "r²SCAN relaxation of the host alone in the perfect supercell, with a search for lower electronic states, in our DFT code (576 atoms): 61 s on one H100.", "r²SCAN relaxation of the defect in the perfect supercell, with a search for lower electronic states, in our DFT code, 7 runs (576 atoms): 76 to 123 s each on one H100.", "HSE06 single point of the defect in the perfect supercell, with a search for lower electronic states, in our DFT code (576 atoms): 188 s on one H100.", "HSE06 single point of the host alone in the perfect supercell, with a search for lower electronic states, in our DFT code (576 atoms): 135 s on one H200.", "dielectric-dependent r²SCAN hybrid single point of the defect in the perfect supercell, with a search for lower electronic states, in our DFT code (576 atoms): 261 s on one H100.", "dielectric-dependent r²SCAN hybrid single point of the host alone in the perfect supercell, with a search for lower electronic states, in our DFT code (576 atoms): 201 s on one H200."]}